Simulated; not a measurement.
{"formula": "PtS2", "space_group": "P-3m1", "property": "quasiparticle band gap", "method": {"name": "G₀W₀ from r²SCAN with the DFT code's correction for the incomplete basis, without phonons or spin–orbit coupling, but for the values that name the coupling", "program": "The DFT code, with the basis correction from", "known_error": "In our tests on 13 compounds of Ru, Pd, Os, Ir or Pt, G₀W₀ from r²SCAN with the basis correction and the self-energy's diagonal alone missed 8 measured band gaps by 0.1 eV on average (by 13% in the median) and by 0.3 at worst, and was too wide in 5 and too narrow in 3. It lay from 0.12 eV below to 0.54 eV above the 5 measured optical gaps, which excitons can lower, and differed from them by 10% in the median. Spin–orbit coupling was included in those tests."}, "notes": ["For the gap with spin–orbit coupling, each band edge is moved as the coupling moves it in r²SCAN.", "Coordinates of k are in the reciprocal axes of the conventional cell."], "caution": "Some of these results are doubtful; see the notes after them.", "structure": {"cell": {"a": 3.552, "c": 5.127}, "sites": [["Pt", "1a", 0, 0, 0], ["S", "2d", "1/3", "2/3", 0.2391]], "relaxed_in": "r²SCAN+rVV10", "starting_structure": "a measured one from the Crystallography Open Database"}, "values": {"band_gap_eV": 1.1, "gap_type": "indirect", "valence_top_at": "Γ", "conduction_bottom_at": "near k = (0.01, 0.28, 0.3)", "least_direct_gap_eV": 1.44, "least_direct_gap_at": "near k = (0, 0.26, 0.28)", "numerical_error_eV": 0.25, "quasiparticle_weight_at_valence_top": 0.74, "quasiparticle_weight_at_conduction_bottom": 0.76, "gap_between_the_same_states_in_r²SCAN_eV": 0.81, "gap_between_the_same_states_with_bare_exchange_eV": 5.5, "band_gap_with_spin_orbit_eV": 1.15, "least_direct_gap_with_spin_orbit_eV": 1.49}, "measured": ["Measured: band gap 0.95 eV (layer-type structure).", "Measured: band gap 0.95 eV."], "ground_state": {"method": "r²SCAN+rVV10", "program": "dft", "energy_above_hull_meV_per_atom": 0, "band_gap_eV": 0.78, "band_gap_with_spin_orbit_eV": 0.83, "magnetic_order": "none"}, "notes_on_the_results": {"notes": ["G₀W₀ starts from r²SCAN without rVV10, whose gap on this structure is 0.80 eV.", "In r²SCAN+rVV10 the valence-band top is at a point near k = (0, 0.17, 0.17), where G₀W₀'s band is too near its own top to tell which is higher.", "On 288 k-points, with the screening and the empty bands cut off at 100 eV, G₀W₀'s gap is an unconverged 1.34 eV between the final edge states. Extrapolating the mesh, from 144 and 288 points, changes that by −0.01 eV. The DFT code's own correction for the incomplete basis, taken from two further runs on that finer mesh, one without it and one with it and with the program's own choice of bands and screening cutoff, changes it by −0.23 eV. An edge lies between the mesh's points, where the correction is interpolated. The numerical error is about ±0.25 eV, mostly from the basis. The basis's share of that error isn't measured for this crystal, but is taken as 40% of the correction, and at least 0.25 eV.", "The compact d levels of Pt converge very slowly with the basis in GW, so where they form a band edge, the gap rests on the DFT code's correction for that basis, and may be off by a few tenths of an eV. Its accuracy isn't established for Pt, where the error may be larger.", "As is usual, this G₀W₀ takes only the self-energy's diagonal, and linearises the quasiparticle equation. The weights Z are from the runs without the basis correction.", "The DFT code gives the quasiparticle levels and their correction for the basis, and our own scripts extrapolate them in k-points and interpolate them onto a denser mesh of k-points."]}, "run_times": {"this_property": ["G₀W₀@r²SCAN quasiparticle energies with their ground state, 2 runs (3 atoms, 142 bands, 100 eV screening cutoff): 89 s (144 k-points) and 14 min (288 k-points) on 4 vCPUs (Intel Xeon).", "r²SCAN+rVV10 single point with band energies, 2 runs (3 atoms, 450 k-points): 9 s (bands at 45 k-points) and 9 s (bands at 4 k-points) on 4 vCPUs (Intel Xeon).", "G₀W₀@r²SCAN quasiparticle energies without the basis correction, with their ground state (3 atoms, 288 k-points, 142 bands, 100 eV screening cutoff): 65 s on 4 vCPUs (Intel Xeon).", "G₀W₀@r²SCAN quasiparticle energies with the basis correction, with their ground state (3 atoms, 288 k-points, 99 bands, 100 eV screening cutoff): 71 s on 4 vCPUs (Intel Xeon).", "r²SCAN single point, 2 runs (3 atoms): 2 s (240 k-points) and 7 s (864 k-points) on 4 vCPUs (Intel Xeon).", "r²SCAN single point with band energies, 4 runs (3 atoms, 450 k-points): from 3 s (bands at 5 k-points) to 11 s (bands at 232 k-points) on 4 vCPUs (Intel Xeon), summing to 24 s.", "r²SCAN+SOC single point with band energies (3 atoms, 288 k-points, with a search for the band edges): 72 s on 4 vCPUs (Intel Xeon).", "Together these used 79 vCPU-minutes."]}}